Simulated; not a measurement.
{"formula": "CaY2Cu", "space_group": "P4/mmm", "property": "orbital make-up of the electronic states", "method": {"name": "r²SCAN, with Löwdin's projections of the states", "program": "our DFT code", "known_error": "In our tests on 61 crystals, our DFT code and VASP agreed within 0.05 eV on a centre and 1 point on a share nine times in ten, but another choice of orbitals often changes a share by 10 to 60% of itself, and typically moves a centre by 0.1 eV, or by 0.3 for an early metal's d and 0.7 for a metal's p."}, "notes": ["Our DFT code projects the states on free atoms' orbitals, made orthogonal by Löwdin's method, and our own script averages over energy, so counts and shares are approximate.", "A shell's centre is the mean energy of the middle 80% of its filled states, over all its element's atoms, and its marks are the means around their 10% and 90% points. Its count includes its share of the bonds, so a formally empty shell has one too.", "Energies are from the Fermi level, and states are counted down to −12 eV, or −17 for Y 4d. A shell may have gaps between its marks, so its centre is a mean and needn't be a level. Weight in a distant band can pull a mark far out, and the centre too.", "Densities of states are of both spins, and are converged to about 5%, except beside narrow peaks and in dips. Those at the Fermi level are averaged over about 0.1 eV, so beside a steep edge they take in its tail.", "The rest of the states lies in shells that aren't named, such as most elements' outer s, or in no orbital, as between the atoms. Most metals' empty p shells aren't projected on, so their neighbours' counts and shares take in part of that weight.", "The empty d shell of Ca is projected on for the shares, and not for the counts.", "The d shells of Ca and Y are wide enough to take in part of the neighbours' states, so their weight in the filled states and at the Fermi level can be too high."], "structure": {"cell": {"a": 3.538, "c": 9.321}, "sites": [["Ca", "1a", 0, 0, 0], ["Y", "2h", 0.5, 0.5, 0.3248], ["Cu", "1b", 0, 0, 0.5]], "relaxed_in": "r²SCAN", "starting_structure": "a calculated one from the Alexandria database"}, "values": {"filled_shells": {"Y 4d": {"electrons_per_atom": 2.2, "centre_eV": -1.47, "lower_mark_eV": -3.6, "upper_mark_eV": -0.2}, "Cu 3d": {"electrons_per_atom": 9.7, "centre_eV": -3.27, "lower_mark_eV": -3.5, "upper_mark_eV": -2.8}}, "states_at_the_fermi_level_per_eV_per_atom": 0.87, "mean_states_per_eV_per_atom_in_ranges_from_the_fermi_level": {"−1.5 to 0 eV": 0.8, "−0.3 to 0 eV": 0.81, "0 to 0.3 eV": 1.13, "0 to 1.5 eV": 1.26}, "shares_at_the_fermi_level_percent": {"Y 4d": 56, "Ca 3d": 19, "Cu 3d": 4, "the rest": 21}, "states_at_the_fermi_level_per_eV_per_atom_of_its_element": {"Ca 3d": 0.67, "Y 4d": 0.97, "Cu 3d": 0.13}}, "ground_state": {"method": "r²SCAN", "program": "our DFT code", "energy_above_hull_meV_per_atom": 81, "magnetic_order": "none"}, "notes_on_the_results": {"notes": ["Within 1.5 eV of the Fermi level the density of states, per eV and atom and averaged over about 0.1 eV, is highest (1.81) at +0.60 eV. It stays above half of that from +0.03 to +1.48 eV. Within 1.5 eV of the Fermi level it is lowest (0.35) at −0.90 eV."]}, "run_times": {"this_property": ["Our DFT code, r²SCAN single point with density of states, 2 runs (4 atoms, 400 k-points, 2,527-point k-mesh for the density of states): 20 to 21 s each on 4 vCPUs (AMD EPYC).", "Of these, the runs added for the analysis of the shells (methods run: r²SCAN) used 84 vCPU-seconds.", "Of these, the runs added for the analysis of the Fermi level (methods run: r²SCAN) used 80 vCPU-seconds.", "A calculation may also rest on runs that weren't added for it."]}}